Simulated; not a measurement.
{"formula": "Ba2YUS6", "space_group": "P2_1/c", "property": "Bader charges", "method": {"name": "r²SCAN+rVV10, with Bader's analysis of the density", "program": "our DFT code", "known_error": "In our tests on over 100 crystals, our DFT code's and VASP's mean charges of an element differed by 0.01 e in the median, and by about 0.3 e at most, in perchlorates, where our DFT code's match a calculation with all the electrons."}, "notes": ["A Bader charge is not an oxidation state: in a salt it's usually smaller, and in an alloy it also counts how the atoms share the space.", "Our own script averages the atoms' charges, and gives any maximum of the density on a bond between two like atoms of a non-metal or metalloid to those atoms.", "The values leave out spin–orbit coupling.", "The remaining notes are on the crystal's structure and ground state.", "A partly filled 5f shell has several states in r²SCAN, and a calculation can end in one that is up to 0.1 eV per atom above the lowest, with another gap and another ranking of the magnetic orders.", "The ground state's moments on uranium are the spins alone, without the orbital moments that spin–orbit coupling brings. The real moments on uranium, and their order, may be quite different, or they may vanish.", "r²SCAN puts the filled 5f levels of uranium too high and the empty ones too low, so the real gap may be much wider than r²SCAN's.", "With spin–orbit coupling a gap in r²SCAN+rVV10 is usually too narrow, so it needn't be nearer the real one than the gap without.", "r²SCAN+rVV10 can choose the wrong magnetic order, or give one to a crystal that really has none."], "caution": "The crystal's structure or ground state is in some doubt; see the notes after the results.", "structure": {"cell": {"a": 7.168, "b": 7.399, "c": 12.529, "beta": 124.9}, "sites": [["Ba", "4e", 0.2658, 0.0605, 0.7498], ["Y", "2a", 0, 0, 0], ["U", "2d", 0.5, 0, 0.5], ["S", "4e", 0.1704, 0.0169, 0.2546], ["S", "4e", 0.2501, 0.6988, 0.0432], ["S", "4e", 0.3473, 0.2086, 0.0446]], "relaxed_in": "r²SCAN+rVV10", "starting_structure": "a calculated one from the Alexandria database"}, "values": {"mean_charges_e": {"Ba": 1.53, "Y": 2.02, "U": 2.19, "S": -1.21}, "mean_basin_volumes_Å3": {"Ba": 27.2, "Y": 14.2, "U": 18.0, "S": 31.0}}, "ground_state": {"method": "r²SCAN+rVV10", "program": "our DFT code", "energy_above_hull_meV_per_atom": 0, "magnetic_order": "antiferromagnetic"}, "notes_on_the_results": {"notes": ["The remaining notes are on the crystal's structure and ground state.", "The spins lie 7.2 Å or more apart and hardly couple, so they would be paramagnetic at all but the lowest temperatures.", "The ground state's band edges weren't searched for again with spin–orbit coupling, so its gap with that may be too wide."]}, "run_times": {"this_property": ["Our DFT code, r²SCAN+rVV10 single point with Bader charges (40 atoms, 36 k-points, spin-polarised): 53 s on 16 vCPUs (AMD EPYC)."]}}